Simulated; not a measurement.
{"formula": "Zr3Ga", "space_group": "I4/mmm", "property": "Bader charges", "method": {"name": "r²SCAN, with Bader's analysis of the density", "program": "our DFT code", "known_error": "In our tests on over 100 crystals, our DFT code's and VASP's mean charges of an element differed by 0.01 e in the median, and by about 0.3 e at most, in perchlorates, where our DFT code's match a calculation with all the electrons."}, "notes": ["A Bader charge is not an oxidation state: in a salt it's usually smaller, and in an alloy it also counts how the atoms share the space.", "Our own script averages the atoms' charges, and gives any maximum of the density on a bond between two like atoms of a non-metal or metalloid to those atoms.", "Electrons between the atoms, as in an electride, count as an atom's unless the density has a maximum there."], "caution": "The crystal's structure or ground state is in some doubt; see the notes after the results.", "values": {"mean_charges_e": {"Zr": 0.49, "Ga": -1.48}, "mean_basin_volumes_Å3": {"Zr": 19.5, "Ga": 24.7}}, "structure": {"cell": {"a": 4.242, "c": 9.242}, "sites": [["Zr", "2a", 0, 0, 0], ["Zr", "4d", 0, 0.5, 0.25], ["Ga", "2b", 0, 0, 0.5]], "relaxed_in": "r²SCAN", "starting_structure": "a calculated one from the Alexandria database"}, "ground_state": {"method": "r²SCAN", "program": "our DFT code", "energy_above_hull_meV_per_atom": 80, "magnetic_order": "none"}, "notes_on_the_results": {"notes": ["The remaining notes are on the crystal's structure and ground state.", "Another structure of this formula, one from the Materials Project in space group Pm-3m, lies 34 meV per atom below the crystal."]}, "run_times": {"this_property": ["Our DFT code, r²SCAN single point with Bader charges (4 atoms, 3,200 k-points): 18 s on 4 vCPUs (AMD EPYC)."]}}